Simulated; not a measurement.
{"fragment": "HCl", "formula": "HCl", "covered_by": "Pt*, 12 in the cell, or 7.6 a nm²", "face": "PtSi(011)", "about": "Part of a network of reactions for the thermal atomic layer deposition of PtSi on itself. The slab was cut from the crystal at rev-vdW-DF2's lattice (a = 5.657, b = 3.626, c = 5.967 Å), and is 8.2 Å thick, with its lowest 50% of atoms held and Si outermost. In rev-vdW-DF2 it had the lowest surface energy of 37 endings of 9 low-index faces that aren't polar, each in its smallest cell, at chemical potentials midway between those of the film's equilibria with its two neighbouring solids. In rev-vdW-DF2's tests of this slab with Cl, CO and an adatom, a finer k-mesh than the energies' moved an energy of adsorption by up to 0.02 eV (1.4%), and more held layers by 0.11 eV (9.7%), where the percentages are of those energies' mean size.", "method": "Plane-wave PAW DFT in our DFT code. rev-vdW-DF2 made the structures and vibrations, from starts that learned potentials proposed, and r²SCAN+rVV10, optB88-vdW and RPBE are single points on those structures. optB88-vdW is close kin to rev-vdW-DF2, so their agreement shows little. RPBE has no dispersion, so it binds large fragments too weakly, to the slab and to each other. A star marks what is adsorbed. Energies are electronic, with no zero-point energy unless they say so. PET-MAD ran with D3 dispersion. The slab is Pt48Si48, with its lowest 48 atoms held, in a cell of 1.58 nm² by 25 Å, with a dipole correction. Its k-mesh is 2×2 shifted for structures and 2×2 shifted for energies, which are extrapolated from a Gaussian smearing of 0.2 eV. Each energy had a search for lower electronic states. rev-vdW-DF2's also tested for a magnet, and the other methods have spin only where it found one. In a bond or a structure the slab's atoms are marked (s) and the layer's (l), and z is from the slab's highest atom under the layer alone. Atoms count as bonded within 1.22 times the sum of their covalent radii plus 0.1 Å, and hollows of different stacking aren't told apart. Wavenumbers are with the slab held still, so by the reduced mass the stretch of a bond to one of its atoms is too low, by up to about half where that atom is much the lighter. The layer is held still too, so the stretch of a heavy atom's bond to one of its light atoms can be several times too low. The layer serves as the surface. Its atoms stay near their places in the lowest arrangement found in which all touch the slab, and none of the slab's moves by over about 1.8 Å. Each energy is taken against that layer alone. Whatever the equation names is added to the whole layer. Whether such a layer would form, or last at a process's temperature, isn't tested here.", "the_layer_alone_in_rev-vdW-DF2": {"copies_by_their_bonds": {"Pt to 1 Pt and 2 Si": 5, "Pt to 3 Pt and 2 Si": 3, "Pt to 2 Pt and 2 Si": 2, "Pt to 3 Pt and 1 Si": 1, "Pt to 3 Pt and 3 Si": 1}, "contacts_of_bonding_length_between_copies": {"Pt–Pt": 18}, "it_rebuilds_the_face": "It moves atoms of the slab by up to about 1.7 Å."}, "known_errors": ["Against 9 binding energies of H, O and small molecules on Ru, Rh and Ir, derived from measurements, the mean absolute error was 0.33 eV (29% of the mean size) in rev-vdW-DF2, 0.49 (43%) in r²SCAN+rVV10, 0.33 (29%) in optB88-vdW and 0.29 (25%) in RPBE. In rev-vdW-DF2, all of them were too strong. RPBE's error is mostly that of NH₃ and two alkanes, which it binds too weakly or not at all. In rev-vdW-DF2, 7 differences between them of over 0.2 eV (0.61 on average) were 25% off, and 100% had the right sign. So rev-vdW-DF2 missed our pass mark (0.2 eV and 25%, with differences under 50% off and 85% right in sign). Trends between faces are barely tested. No measured case had a halogen, a precursor or a large ligand, or was on Mo or a compound.", "That check is of clean faces. Among spectators only two values were checked, water's binding among O on Ru and CO's barrier to burning among O on Rh (with 0.44 of a layer, against the measured 0.5), and the mean absolute error was 0.18 eV (20% of the mean size) in rev-vdW-DF2, 0.33 (37%) in r²SCAN+rVV10, 0.18 (21%) in optB88-vdW and 0.27 (30%) in RPBE. These are too few for a pass.", "A lower arrangement may exist. A fragment that is no step's reactant has seldom had such a start.", "Of 161 random states and tops on covered faces, a search twice as long from another seed found one lower by over 0.1 eV for 29 (18%), by 1.12 eV at most, and only a higher one for 25. It found one for 1 of the 2 that had none.", "In 14 random cases with no spin in the narrower cells, VASP's r²SCAN+rVV10 gave the saddles' heights over their two ends within 0.008 eV of this program's on average (1.0% of their mean size), and 0.04 eV at worst."], "search": "The learned potential PET-MAD relaxed 32 starts, and then 16 changes to the lowest. Another learned potential relaxed the lowest again, with more starts. DFT relaxed 6 of the proposed structures. The given state is from one that was taken from the path of a step.", "reaction": "HCl(g) → HCl*", "its_energy_eV": {"covered": {"rev-vdW-DF2": -0.36, "r²SCAN+rVV10": -0.43, "optB88-vdW": -0.39, "RPBE": 0.13, "range": "0.56 eV, 171% of their mean size (0.07 eV without RPBE)", "signs": "differ, but only by RPBE's"}, "clean": {"rev-vdW-DF2": -0.24, "r²SCAN+rVV10": -0.26, "optB88-vdW": -0.28, "RPBE": 0.05}}, "rise_from_the_clean_face_eV": {"rev-vdW-DF2": -0.11, "r²SCAN+rVV10": -0.16, "optB88-vdW": -0.11, "RPBE": 0.07, "range": "0.23 eV, 204% of their mean size (0.05 eV without RPBE)", "signs": "differ, but only by RPBE's"}, "in_rev-vdW-DF2": {"bonded": "Cl to 1 Pt", "bonded_on_the_clean_face": "no bond to the slab", "bonds_to_the_slab_Å": {"Cl1–Pt(l)": [2.66]}, "own_bonds_Å": {"Cl1–H2": 1.38}, "bader_charge_e": -0.01, "bader_charges_e": {"Cl1": -0.28, "H2": 0.27}, "work_function_eV": {"the_layer_alone": 5.38, "with_it": 5.36}, "wavenumbers_cm-1": "55 81 100 361 529 1702", "structure_Å": "Cl1 0.00 0.00 2.81; H2 0.90 -0.73 2.06; Pt(l) -0.91 1.24 0.64"}, "notes": ["HCl* is bound differently on the clean face (no bond to the slab), so the two faces' values are of unlike states."], "doubts": ["Some of these results are doubtful; see the notes after them."], "notes_on_the_results": {"doubts": ["In rev-vdW-DF2 5 of 6 starts of HCl* didn't stay as they were. The lowest of those became Cl* + H*, 1.03 eV below the given state, which may be short-lived."]}, "run_times": ["a search for a fragment's layers with the learned potential PET-MAD (128 atoms): 9,086 s on 16 vCPUs (AMD EPYC).", "anneals by molecular dynamics, and relaxations with a learned potential, and not DFT (108 atoms): 104 s on one shared H100.", "relaxations with a learned potential, and not DFT, 2 runs (108 to 110 atoms): 1 to 9 s each on one shared H100.", "rev-vdW-DF2 relaxation of a slab in our DFT code, 10 runs (108 to 110 atoms): 155 to 851 s each on 16 vCPUs (AMD EPYC, Intel Xeon).", "rev-vdW-DF2 single point on a slab in our DFT code, with a search for lower electronic states, 3 runs (108 to 110 atoms): 53 to 641 s each on 16 vCPUs (AMD EPYC, Intel Xeon).", "a search for a fragment's poses with the learned potential PET-MAD (110 atoms): 372 s on 16 vCPUs (AMD EPYC).", "r²SCAN+rVV10 single point on a slab in our DFT code, with a search for lower electronic states, 2 runs (108 to 110 atoms): 186 to 224 s each on 16 vCPUs (AMD EPYC).", "optB88-vdW single point on a slab in our DFT code, with a search for lower electronic states, 2 runs (108 to 110 atoms): 55 to 61 s each on 16 vCPUs (AMD EPYC, Intel Xeon).", "RPBE single point on a slab in our DFT code, with a search for lower electronic states, 2 runs (108 to 110 atoms): 30 to 60 s each on 16 vCPUs (AMD EPYC).", "rev-vdW-DF2 force constants of an adsorbate by finite differences in our DFT code (110 atoms): 367 s on 16 vCPUs (Intel Xeon)."]}